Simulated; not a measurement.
{"formula": "Np(P2S6)2", "space_group": "I4_1/a", "property": "electric field gradients and quadrupole couplings", "method": {"name": "r²SCAN", "program": "dft", "known_error": "In our tests on 74 crystals, none a known magnet or with a U, 83 quadrupole couplings lay typically 10% from the measured ones, but small ones can be far off, and in four salts with nearly degenerate d orbitals Fe's Mössbauer splittings were mostly 1.6 to 3 times too large."}, "notes": ["The gradients are for atoms at rest. Vzz is the tensor's principal value of largest size. A coupling is the size of eQVzz/h, for the isotope's tabulated quadrupole moment Q (Stone, IAEA, INDC(NDS)-0833, 2021). A site's number counts its element's sites in the structure's order.", "Spin–orbit coupling is left out, which can move the gradients at and beside Np. In our tests it moved some heavy elements' by next to nothing, and Bi's in Bi₂Se₃ by over half.", "The gradients are those of the magnetic state, whose order, uneven filling of the orbitals or slight distortion can give a site a gradient or an asymmetry that the structure's symmetry forbids. Where it makes a site's atoms differ, the largest is given. An NQR line leaves out the hyperfine field of that order, which would split it.", "The remaining notes are on the crystal's structure and ground state.", "A partly filled 5f shell has several states in r²SCAN, and a calculation can end in one that is up to 0.1 eV per atom above the lowest, with another gap and another ranking of the magnetic orders.", "The ground state's moments on neptunium are the spins alone, without the orbital moments that spin–orbit coupling brings. The real moments on neptunium, and their order, may be quite different, or they may vanish.", "r²SCAN puts the filled 5f levels of neptunium too high and the empty ones too low, so the real gap may be much wider than r²SCAN's.", "With spin–orbit coupling a gap in r²SCAN is usually too narrow, so it needn't be nearer the real one than the gap without.", "r²SCAN can choose the wrong magnetic order, or give one to a crystal that really has none."], "caution": "The crystal's structure or ground state is in some doubt; see the notes after the results.", "structure": {"origin_choice": 2, "cell": {"a": 13.167, "c": 9.862}, "sites": [["Np", "4a", 0, 0.25, 0.125], ["P", "16f", 0.0063, 0.0662, 0.3807], ["S", "16f", 0.0635, 0.4194, 0.5745], ["S", "16f", 0.0833, 0.3665, 0.9034], ["S", "16f", 0.0919, 0.4282, 0.2267]], "relaxed_in": "r²SCAN", "starting_structure": "a measured one from the Crystallography Open Database"}, "values": {"sites": {"Np": {"Vzz_1e21_V_per_m2": null}, "P": {"Vzz_1e21_V_per_m2": -3.3, "asymmetry": 0.63}, "S1": {"Vzz_1e21_V_per_m2": -20.6, "asymmetry": 0.75, "Vzz_axis": "at 89° to its shortest bond (to P)", "isotope": "33S", "quadrupole_coupling_size_MHz": 34.6, "highest_NQR_line_MHz": 18.9}, "S2": {"Vzz_1e21_V_per_m2": 17.4, "asymmetry": 0.14, "Vzz_axis": "towards a neighbouring P", "isotope": "33S", "quadrupole_coupling_size_MHz": 29.2, "highest_NQR_line_MHz": 14.6}, "S3": {"Vzz_1e21_V_per_m2": 17.6, "asymmetry": 0.12, "Vzz_axis": "towards a neighbouring P", "isotope": "33S", "quadrupole_coupling_size_MHz": 29.5, "highest_NQR_line_MHz": 14.8}}}, "ground_state": {"method": "r²SCAN", "program": "dft", "energy_above_hull_meV_per_atom": 0, "magnetic_order": "ferromagnetic", "kind_of_order_is_decided_in_this_method": false}, "notes_on_the_results": {"notes": ["In 10²¹ V/m², Vzz comes out as −2.17 (asymmetry 0.00) at Np. That isn't given as a value, since the f shell may be partly filled, and this calculation can't be relied on for which of its orbitals are filled.", "By Löwdin's projections, S1's p orbital along the axis of Vzz holds 1.81 electrons, and the two across it 1.26 each on average; S2's p orbital along the axis of Vzz holds 1.16 electrons, and the two across it 1.66 each on average; S3's p orbital along the axis of Vzz holds 1.15 electrons, and the two across it 1.65 each on average. These counts move charge from anions to cations, so they compare only between sites with like neighbours, and to about 0.03 electron. In our tests such counts followed large changes of a gradient, but not always those of about 10%.", "The remaining notes are on the crystal's structure and ground state.", "Its volume ends 6% larger than in the measured structure from which it began, which is beyond the usual error.", "The magnetic order is undecided, since the lowest states are too close to rank with confidence. The spins lie 7.0 Å or more apart and hardly couple, so they would be paramagnetic at all but the lowest temperatures."]}, "run_times": {"this_property": ["r²SCAN single point with electric field gradients (34 atoms, 45 k-points, spin-polarised): 59 s on 16 vCPUs (AMD EPYC).", "r²SCAN single point (34 atoms, 45 k-points, spin-polarised): 63 s on 16 vCPUs (AMD EPYC).", "Together these used 33 vCPU-minutes."]}}